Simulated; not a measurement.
{"material": "CuAu(101) on RuSi(110) (caesium chloride structure)", "family": "metal films on silicides and a germanide", "design": {"metal": "CuAu(101)", "substrate": "RuSi(110)"}, "interface": "CuAu(101) on RuSi(110) (caesium chloride structure)", "metal_structure": "L1₀", "model": "A clean film on a clean face, at 0 K. It is strained to a common cell with at least six of its atoms to a layer, and never to a smaller one or a multiple of that, even where the two lattices match, so it usually meets the face at many different sites. The work of adhesion is the work to part them, or twice the metal's surface energy if that is less. The contact angle follows from it by the Young–Dupré equation.", "method": "r²SCAN+rVV10 with PAW at 450 eV, in the DFT code. The learned potential PET-MAD searched for the face's reconstruction and the film's placing, and DFT relaxed the lowest that it found, with the ceramic's lower half held and the film's outer layers rigid. There is no dipole correction. The metal's surface energy is for the film's own strain, by r²SCAN+rVV10, with its own PAW datasets and a smooth cutoff centred on 450 eV. The crystal was strained in the plane as the film is, and its planes' spacing was relaxed. A slab of eight such planes, with one cell in the plane and so no room to reconstruct, was relaxed along its normal, and counted from that crystal. Left free, its planes had moved sideways by under 0.5 Å. With no strain that method gives 1.44 J/m², against 1.41 at 450 eV in the DFT code. Left free, that unstrained slab's planes slide by 1.1 Å, and it gives 1.40 J/m². Each material's crystal, the ceramic's surface energy and an insulator's band edges were calculated once beforehand, and aren't among this design's timed runs. The crystals and edges are from the DFT code, and a surface energy whose method isn't given above is from the DFT code.", "check_against_measurements": {"summary": "No measurement of wetting was found for these crystals, so the values are unchecked. On insulating oxides and halides, the same method's changes were 0.73 J/m² off, against 0.84 for predicting none.", "properties": {}}, "warnings": ["The film is perfectly ordered, and none of its elements is let gather at a face. Its contact angle is only formal."], "caution": "Some of these results are doubtful; see the notes after them.", "work_of_adhesion_J_per_m2": 2.7, "work_to_part_J_per_m2": 2.7, "work_to_part_before_sides_relax_J_per_m2": 2.83, "work_to_part_by_PET_MAD_J_per_m2": 2.21, "given_back_as_sides_relax_J_per_m2": {"film": 0.1, "ceramic": 0.03}, "contact_angle_degrees": 40, "metal_surface_energy_J_per_m2": 1.52, "ceramic_surface_energy_mean_of_both_faces_J_per_m2": 2.08, "first_layer_above_highest_ceramic_atom_angstrom": 2.19, "first_layer_to_nearest_ceramic_atom": {"Au–Si": {"least_angstrom": 2.45, "mean_angstrom": 2.72, "film_atoms": 7, "film_atoms_near_the_least": 4, "near_means_within_angstrom": 0.35}, "Au–Ru": {"least_angstrom": 2.71, "mean_angstrom": 2.85, "film_atoms": 7, "film_atoms_near_the_least": 7, "near_means_within_angstrom": 0.35}, "Cu–Si": {"least_angstrom": 2.35, "mean_angstrom": 2.58, "film_atoms": 7, "film_atoms_near_the_least": 5, "near_means_within_angstrom": 0.35}, "Cu–Ru": {"least_angstrom": 2.57, "mean_angstrom": 2.72, "film_atoms": 7, "film_atoms_near_the_least": 7, "near_means_within_angstrom": 0.35}}, "in_the_top_angstrom_of_a_cell_of_the_bare_face": "1 Si and 1 Ru", "area_angstrom2": 95.7, "film_principal_strains": [0.0442, 0.0142], "angle_as_laid_between_film_shortest_in_plane_bond_and_face_shortest_repeat_degrees": 25.2, "k_mesh": [3, 3, 1], "crystals": ["RuSi is indexed in Pm-3m, with a = 2.908 Å, as DFT relaxed it. It started from the Materials Project's entry mp-381, which PET-MAD relaxed first.", "CuAu is indexed in P4/mmm, with a = 2.845 Å, c = 3.533 Å, as DFT relaxed it. It started from the Crystallography Open Database's entry 9004223, which PET-MAD relaxed first."], "structure_relaxed_by_PET_MAD": {"cell_angstrom": [[4.113, -8.724, 0.0], [8.225, 5.816, 0.0], [0.0, 0.0, 26.094]], "elements": ["Si", "Si", "Si", "Si", "Si", "Si", "Si", "Si", "Ru", "Ru", "Ru", "Ru", "Ru", "Ru", "Ru", "Ru", "Si", "Si", "Si", "Si", "Si", "Si", "Si", "Si", "Ru", "Ru", "Ru", "Ru", "Ru", "Ru", "Ru", "Ru", "Si", "Si", "Si", "Si", "Si", "Si", "Si", "Si", "Ru", "Ru", "Ru", "Ru", "Ru", "Ru", "Ru", "Ru", "Si", "Si", "Si", "Si", "Si", "Si", "Si", "Si", "Ru", "Ru", "Ru", "Ru", "Ru", "Ru", "Ru", "Ru", "Cu", "Cu", "Cu", "Cu", "Cu", "Cu", "Cu", "Au", "Au", "Au", "Au", "Au", "Au", "Au", "Cu", "Cu", "Cu", "Cu", "Cu", "Cu", "Cu", "Au", "Au", "Au", "Au", "Au", "Au", "Au", "Cu", "Cu", "Cu", "Cu", "Cu", "Cu", "Cu", "Au", "Au", "Au", "Au", "Au", "Au", "Au", "Cu", "Cu", "Cu", "Cu", "Cu", "Cu", "Cu", "Au", "Au", "Au", "Au", "Au", "Au", "Au"], "positions_angstrom": [[2.059, -4.359, 5.5], [6.172, -1.45, 5.5], [2.059, -1.45, 5.5], [6.172, 1.458, 5.5], [6.172, -7.267, 5.5], [10.284, -1.45, 5.5], [10.284, -4.359, 5.5], [6.172, -4.359, 5.5], [4.114, -5.818, 5.63], [8.226, -2.909, 5.63], [4.114, -2.909, 5.63], [8.226, -0.001, 5.63], [4.114, -0.001, 5.63], [0.001, -0.001, 5.63], [8.226, 2.907, 5.63], [4.114, 2.907, 5.63], [4.113, -4.362, 7.602], [8.225, -1.454, 7.602], [4.113, -1.454, 7.602], [8.225, 1.454, 7.602], [4.113, 1.454, 7.602], [4.113, -7.27, 7.602], [8.225, 4.362, 7.602], [8.225, -4.362, 7.602], [10.282, 0.0, 7.602], [6.169, -2.908, 7.602], [2.056, -2.908, 7.602], [6.169, 0.0, 7.602], [2.056, 0.0, 7.602], [10.282, -2.908, 7.602], [6.169, 2.908, 7.602], [6.169, -5.816, 7.602], [2.061, -4.364, 9.648], [6.172, -1.449, 9.66], [2.035, -1.451, 9.698], [6.151, 1.455, 9.705], [2.046, 1.456, 9.697], [10.305, -1.451, 9.695], [6.172, 4.359, 9.704], [6.187, -4.357, 9.694], [4.123, -5.802, 9.628], [8.24, -2.899, 9.637], [4.123, -2.899, 9.62], [8.224, 0.001, 9.623], [4.099, -0.002, 9.633], [-0.004, 0.0, 9.603], [8.212, 2.9, 9.635], [4.11, 2.911, 9.614], [4.207, -4.354, 11.656], [8.326, -1.455, 11.668], [4.029, -1.438, 11.678], [8.15, 1.471, 11.676], [4.094, 1.359, 11.764], [4.104, -7.16, 11.83], [8.225, 4.223, 11.803], [8.224, -4.298, 11.768], [10.291, 0.036, 11.64], [6.184, -2.865, 11.652], [2.065, -2.94, 11.632], [6.166, -0.036, 11.645], [1.984, -0.003, 11.647], [10.353, -2.89, 11.656], [6.108, 2.897, 11.679], [6.214, -5.802, 11.663], [8.151, -5.917, 13.729], [7.446, -1.426, 13.844], [11.362, -5.468, 14.007], [10.545, -1.124, 13.975], [9.961, 3.698, 14.046], [13.442, -0.612, 14.006], [13.059, 4.043, 13.869], [5.895, 0.992, 14.191], [9.307, -3.525, 14.12], [8.822, 1.016, 14.008], [12.358, -3.011, 13.938], [11.655, 1.592, 13.999], [15.406, -2.575, 14.154], [6.384, -3.994, 14.14], [8.492, -7.921, 16.319], [7.853, -3.341, 16.262], [7.38, 1.268, 16.263], [10.833, -2.891, 16.179], [10.204, 1.675, 16.217], [13.727, -2.49, 16.194], [13.123, 2.06, 16.235], [9.631, -5.433, 16.161], [9.026, -0.856, 16.156], [12.592, -4.924, 16.235], [11.958, -0.384, 16.178], [11.452, 4.152, 16.175], [14.943, -0.039, 16.182], [6.131, -1.234, 16.154], [8.115, -5.158, 18.378], [7.527, -0.588, 18.378], [11.052, -4.742, 18.378], [10.465, -0.172, 18.378], [13.99, -4.327, 18.378], [13.403, 0.243, 18.378], [12.815, 4.813, 18.378], [9.877, -7.235, 18.378], [9.29, -2.665, 18.378], [8.702, 1.905, 18.378], [12.228, -2.249, 18.378], [11.64, 2.321, 18.378], [15.165, -1.834, 18.378], [6.352, -3.08, 18.378], [8.346, -6.955, 20.594], [7.758, -2.386, 20.594], [11.284, -6.54, 20.594], [10.696, -1.97, 20.594], [10.109, 2.6, 20.594], [13.634, -1.555, 20.594], [13.046, 3.015, 20.594], [9.521, -4.463, 20.594], [8.934, 0.107, 20.594], [12.459, -4.047, 20.594], [11.871, 0.523, 20.594], [15.396, -3.632, 20.594], [14.809, 0.938, 20.594], [5.996, -0.308, 20.594]]}, "structure_relaxed_by_DFT": {"cell_angstrom": [[4.113, -8.724, 0.0], [8.225, 5.816, 0.0], [0.0, 0.0, 26.094]], "elements": ["Si", "Si", "Si", "Si", "Si", "Si", "Si", "Si", "Ru", "Ru", "Ru", "Ru", "Ru", "Ru", "Ru", "Ru", "Si", "Si", "Si", "Si", "Si", "Si", "Si", "Si", "Ru", "Ru", "Ru", "Ru", "Ru", "Ru", "Ru", "Ru", "Si", "Si", "Si", "Si", "Si", "Si", "Si", "Si", "Ru", "Ru", "Ru", "Ru", "Ru", "Ru", "Ru", "Ru", "Si", "Si", "Si", "Si", "Si", "Si", "Si", "Si", "Ru", "Ru", "Ru", "Ru", "Ru", "Ru", "Ru", "Ru", "Cu", "Cu", "Cu", "Cu", "Cu", "Cu", "Cu", "Au", "Au", "Au", "Au", "Au", "Au", "Au", "Cu", "Cu", "Cu", "Cu", "Cu", "Cu", "Cu", "Au", "Au", "Au", "Au", "Au", "Au", "Au", "Cu", "Cu", "Cu", "Cu", "Cu", "Cu", "Cu", "Au", "Au", "Au", "Au", "Au", "Au", "Au", "Cu", "Cu", "Cu", "Cu", "Cu", "Cu", "Cu", "Au", "Au", "Au", "Au", "Au", "Au", "Au"], "positions_angstrom": [[2.059, -4.359, 5.5], [6.172, -1.45, 5.5], [2.059, -1.45, 5.5], [6.172, 1.458, 5.5], [6.172, -7.267, 5.5], [10.284, -1.45, 5.5], [10.284, -4.359, 5.5], [6.172, -4.359, 5.5], [4.114, -5.818, 5.63], [8.226, -2.909, 5.63], [4.114, -2.909, 5.63], [8.226, -0.001, 5.63], [4.114, -0.001, 5.63], [0.001, -0.001, 5.63], [8.226, 2.907, 5.63], [4.114, 2.907, 5.63], [4.113, -4.362, 7.602], [8.225, -1.454, 7.602], [4.113, -1.454, 7.602], [8.225, 1.454, 7.602], [4.113, 1.454, 7.602], [4.113, -7.27, 7.602], [8.225, 4.362, 7.602], [8.225, -4.362, 7.602], [10.282, 0.0, 7.602], [6.169, -2.908, 7.602], [2.056, -2.908, 7.602], [6.169, 0.0, 7.602], [2.056, 0.0, 7.602], [10.282, -2.908, 7.602], [6.169, 2.908, 7.602], [6.169, -5.816, 7.602], [2.062, -4.368, 9.636], [6.174, -1.456, 9.65], [2.041, -1.457, 9.666], [6.157, 1.45, 9.658], [2.052, 1.454, 9.668], [10.302, -1.454, 9.672], [6.172, 4.361, 9.672], [6.187, -4.359, 9.665], [4.12, -5.814, 9.623], [8.236, -2.907, 9.625], [4.124, -2.908, 9.604], [8.23, -0.002, 9.606], [4.104, -0.006, 9.617], [-0.004, -0.003, 9.605], [8.221, 2.9, 9.619], [4.109, 2.906, 9.6], [4.185, -4.37, 11.657], [8.298, -1.463, 11.66], [4.063, -1.438, 11.666], [8.173, 1.486, 11.676], [4.111, 1.395, 11.73], [4.104, -7.207, 11.787], [8.23, 4.26, 11.757], [8.22, -4.326, 11.757], [10.282, 0.027, 11.622], [6.171, -2.877, 11.632], [2.071, -2.938, 11.606], [6.177, -0.024, 11.608], [2.014, -0.003, 11.612], [10.329, -2.908, 11.632], [6.125, 2.897, 11.629], [6.207, -5.814, 11.636], [8.196, -5.909, 13.693], [7.424, -1.409, 13.835], [11.29, -5.496, 13.974], [10.607, -1.089, 13.976], [9.924, 3.608, 14.041], [13.423, -0.614, 13.973], [13.04, 4.029, 13.872], [5.887, 0.913, 14.169], [9.268, -3.442, 14.099], [8.833, 1.014, 13.991], [12.361, -3.048, 13.884], [11.675, 1.574, 13.997], [15.383, -2.595, 14.104], [6.382, -3.986, 14.121], [8.477, -7.951, 16.27], [7.848, -3.386, 16.244], [7.387, 1.248, 16.213], [10.851, -2.898, 16.122], [10.193, 1.656, 16.186], [13.71, -2.511, 16.137], [13.122, 2.041, 16.208], [9.623, -5.448, 16.083], [9.021, -0.884, 16.102], [12.565, -4.936, 16.182], [11.962, -0.39, 16.148], [11.436, 4.143, 16.122], [14.951, -0.065, 16.112], [6.127, -1.247, 16.122], [8.106, -5.134, 18.299], [7.519, -0.564, 18.299], [11.044, -4.719, 18.299], [10.456, -0.149, 18.299], [13.982, -4.303, 18.299], [13.394, 0.267, 18.299], [12.806, 4.837, 18.299], [9.869, -7.211, 18.299], [9.281, -2.641, 18.299], [8.694, 1.928, 18.299], [12.219, -2.226, 18.299], [11.632, 2.344, 18.299], [15.157, -1.81, 18.299], [6.344, -3.057, 18.299], [8.338, -6.932, 20.515], [7.75, -2.362, 20.515], [11.275, -6.517, 20.515], [10.688, -1.947, 20.515], [10.1, 2.623, 20.515], [13.625, -1.531, 20.515], [13.038, 3.039, 20.515], [9.513, -4.439, 20.515], [8.925, 0.13, 20.515], [12.45, -4.024, 20.515], [11.863, 0.546, 20.515], [15.388, -3.608, 20.515], [14.8, 0.961, 20.515], [5.987, -0.285, 20.515]]}, "notes_on_the_results": {"warnings": ["To fit the cell, the film's area is enlarged by over 5%. The metal's surface energy is that strained film's. The comparison with measurements used unstrained ones, so it doesn't test this one.", "The work to part, the contact angle and any cap on the work of adhesion are the strained film's too. A thick film or a drop would shed the strain, and its values would need a less strained cell."]}, "run_times": ["search of a film's placings with PET-MAD (120 atoms): 58 s on 16 vCPUs (Intel Xeon).", "r²SCAN+rVV10 relaxation of a slab, 5 runs (56 to 120 atoms): 70 to 315 s each on 16 vCPUs (AMD EPYC, Intel Xeon).", "r²SCAN+rVV10 relaxation of a metal's crystal and slab, 4 runs (16 atoms): 35 to 55 s each on 16 vCPUs (AMD EPYC, Intel Xeon)."]}